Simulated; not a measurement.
{"formula": "RbSrNpBr6", "space_group": "P-31c", "property": "electric field gradients and quadrupole couplings", "method": {"name": "r²SCAN+U (U = 1 eV on Np)", "program": "dft", "known_error": "In our tests on 74 crystals, none a known magnet or with a U, 83 quadrupole couplings lay typically 10% from the measured ones, but small ones can be far off, and in four salts with nearly degenerate d orbitals Fe's Mössbauer splittings were mostly 1.6 to 3 times too large."}, "notes": ["The gradients are for atoms at rest. Vzz is the tensor's principal value of largest size. A coupling is the size of eQVzz/h, for the isotope's tabulated quadrupole moment Q (Stone, IAEA, INDC(NDS)-0833, 2021).", "Spin–orbit coupling is left out, which can move the gradients at and beside Np. In our tests it moved some heavy elements' by next to nothing, and Bi's in Bi₂Se₃ by over half.", "The gradients are those of the magnetic state, whose order, uneven filling of the orbitals or slight distortion can give a site a gradient or an asymmetry that the structure's symmetry forbids. Where it makes a site's atoms differ, the largest is given. An NQR line leaves out the hyperfine field of that order, which would split it.", "The remaining notes are on the crystal's structure and ground state.", "The ground state's moments on neptunium are the spins alone, without the orbital moments that spin–orbit coupling brings. The real moments on neptunium, and their order, may be quite different, or they may vanish.", "With spin–orbit coupling a gap in r²SCAN+U is usually too narrow, so it needn't be nearer the real one than the gap without.", "r²SCAN+U can choose the wrong magnetic order, or give one to a crystal that really has none."], "caution": "Some of these results are doubtful; see the notes after them.", "structure": {"cell": {"a": 7.841, "c": 14.26}, "sites": [["Rb", "2b", 0, 0, 0], ["Sr", "2c", "1/3", "2/3", 0.25], ["Np", "2d", "2/3", "1/3", 0.25], ["Br", "12i", 0.0126, 0.3735, 0.6348]], "relaxed_in": "r²SCAN+U (U = 1 eV on Np)", "starting_structure": "a calculated one from the Alexandria database"}, "values": {"sites": {"Rb": {"Vzz_1e21_V_per_m2": 0.182, "asymmetry": 0.0, "isotope": "87Rb", "quadrupole_coupling_size_MHz": 0.587, "highest_NQR_line_MHz": 0.293}, "Sr": {"Vzz_1e21_V_per_m2": 1.5, "asymmetry": 0.0, "isotope": "87Sr", "quadrupole_coupling_size_MHz": 11.1, "highest_NQR_line_MHz": 1.84}, "Np": {"Vzz_1e21_V_per_m2": null}, "Br": {"Vzz_1e21_V_per_m2": -6.5, "asymmetry": 0.84, "Vzz_axis": "at 88° to its shortest bond (to Np)", "isotope": "79Br", "quadrupole_coupling_size_MHz": 48.5, "highest_NQR_line_MHz": 27.0}}}, "ground_state": {"method": "r²SCAN+U", "program": "dft", "energy_above_hull_meV_per_atom": 36, "magnetic_order": "ferromagnetic", "kind_of_order_is_decided_in_this_method": false}, "notes_on_the_results": {"notes": ["In 10²¹ V/m², Vzz comes out as +6.67 (asymmetry 0.00) at Np. That isn't given as a value, since the f shell may be partly filled, and this calculation can't be relied on for which of its orbitals are filled.", "By Löwdin's projections, Br's p orbital along the axis of Vzz holds 1.87 electrons, and the two across it 1.80 each on average. These counts move charge from anions to cations, so they compare only between sites with like neighbours, and to about 0.03 electron. In our tests an imbalance of under 0.2 electron followed the gradient poorly.", "Where the asymmetry is near 1, Vzz's sign and axis say little.", "The remaining notes are on the crystal's structure and ground state.", "The magnetic order is undecided, since the lowest states are too close to rank with confidence. The spins lie 7.8 Å or more apart and hardly couple, so they would be paramagnetic at all but the lowest temperatures.", "The electrons with a U may settle in several states, and this is the lowest that a search found in this cell."]}, "run_times": {"this_property": ["r²SCAN+U single point with electric field gradients (18 atoms, 75 k-points, spin-polarised): 42 s on 16 vCPUs (Intel Xeon).", "r²SCAN+U single point (18 atoms, 75 k-points, spin-polarised): 28 s on 16 vCPUs (AMD EPYC).", "Together these used 19 vCPU-minutes."]}}